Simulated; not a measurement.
{"formula": "Sr2Ir4ZnSn3", "space_group": "P-4m2", "property": "orbital make-up of the electronic states", "method": {"name": "r²SCAN, with Löwdin's projections of the states", "program": "our DFT code", "known_error": "In our tests on 61 crystals, our DFT code and VASP agreed within 0.05 eV on a centre and 1 point on a share nine times in ten, but another choice of orbitals often changes a share by 10 to 60% of itself, and typically moves a centre by 0.1 eV, or by 0.3 for an early metal's d and 0.7 for a metal's p."}, "notes": ["Our DFT code projects the states on free atoms' orbitals, made orthogonal by Löwdin's method, and our own script averages over energy, so counts and shares are approximate.", "A shell's centre is the mean energy of the middle 80% of its filled states, over all its element's atoms, and its marks are the means around their 10% and 90% points. Its count includes its share of the bonds, so a formally empty shell has one too.", "In our tests against measurement (in arXiv:1505.05245 and arXiv:2007.11150), r²SCAN put the d states of Zn and Cd 1.6 to 3.2 eV too high.", "Energies are from the Fermi level, and states are counted down to −12 eV, or −17 for Zn 3d, Sn 5s and Sn 5p. A shell may have gaps between its marks, so its centre is a mean and needn't be a level. Weight in a distant band can pull a mark far out, and the centre too.", "Densities of states are of both spins, and are converged to about 5%, except beside narrow peaks and in dips. Those at the Fermi level are averaged over about 0.1 eV, so beside a steep edge they take in its tail.", "The rest of the states lies in shells that aren't named, such as most elements' outer s, or in no orbital, as between the atoms. Most metals' empty p shells aren't projected on, so their neighbours' counts and shares take in part of that weight.", "The empty d shell of Sr is projected on for the shares, and not for the counts.", "The d shell of Sr is wide enough to take in part of the neighbours' states, so its weight at the Fermi level can be too high.", "These states are calculated without spin–orbit coupling, which would split Ir 5d and Sn 5p."], "structure": {"cell": {"a": 4.43, "c": 10.913}, "sites": [["Sr", "2g", 0, 0.5, 0.2518], ["Ir", "1a", 0, 0, 0], ["Ir", "1b", 0.5, 0.5, 0], ["Ir", "2g", 0, 0.5, 0.6281], ["Zn", "1c", 0.5, 0.5, 0.5], ["Sn", "1d", 0, 0, 0.5], ["Sn", "2g", 0, 0.5, 0.8698]], "relaxed_in": "r²SCAN", "starting_structure": "a calculated one from the Alexandria database"}, "values": {"filled_shells": {"Ir 5d": {"electrons_per_atom": 8.4, "centre_eV": -2.38, "lower_mark_eV": -4.3, "upper_mark_eV": -1.2}, "Zn 3d": {"electrons_per_atom": 10.0, "centre_eV": -7.07, "lower_mark_eV": -7.1, "upper_mark_eV": -6.8}, "Sn 5s": {"electrons_per_atom": 1.5, "centre_eV": -8.12, "lower_mark_eV": -9.4, "upper_mark_eV": -3.3}, "Sn 5p": {"electrons_per_atom": 2.9, "centre_eV": -3.51, "lower_mark_eV": -5.5, "upper_mark_eV": -0.9}}, "states_at_the_fermi_level_per_eV_per_atom": 0.37, "mean_states_per_eV_per_atom_in_ranges_from_the_fermi_level": {"−1.5 to 0 eV": 0.59, "−0.3 to 0 eV": 0.39, "0 to 0.3 eV": 0.4, "0 to 1.5 eV": 0.48}, "shares_at_the_fermi_level_percent": {"Ir 5d": 41, "Sn 5p": 24, "Sr 4d": 16, "Sn 5s": 5, "the rest": 15}, "states_at_the_fermi_level_per_eV_per_atom_of_its_element": {"Sr 4d": 0.29, "Ir 5d": 0.38, "Zn 3d": 0.011, "Sn 5s": 0.06, "Sn 5p": 0.29}}, "ground_state": {"method": "r²SCAN", "program": "our DFT code", "energy_above_hull_meV_per_atom": 15, "magnetic_order": "none"}, "notes_on_the_results": {"notes": ["Within 1.5 eV of the Fermi level the density of states, per eV and atom and averaged over about 0.1 eV, is highest (1.48) at the lower end of that range. Within 1.5 eV of the Fermi level it is lowest (0.34) at −0.70 eV."]}, "run_times": {"this_property": ["Our DFT code, r²SCAN single point with density of states, 2 runs (10 atoms, 256 k-points, 1,350-point k-mesh for the density of states): 36 to 38 s each on 16 vCPUs (AMD EPYC).", "Of these, the runs added for the analysis of the shells (methods run: r²SCAN) used 10 vCPU-minutes.", "Of these, the runs added for the analysis of the Fermi level (methods run: r²SCAN) used 9.6 vCPU-minutes.", "A calculation may also rest on runs that weren't added for it."]}}